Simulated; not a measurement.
{"material": "amorphous ZrO₂", "defect": "Mo in place of Zr", "method": "These results are calculated by density functional theory, in the hybrid HSE06 unless a key names another functional. The film is modelled by 6 periodic cells, with no surface, which were chosen from 12 for a low energy and a wide gap. First the learned potential PET-MAD-S 1.6 quenched them from the melt at about 70 K/ps, with springs to keep hot anions from pairing. r²SCAN then aged each by keeping whichever of over 100 local disturbances lowered it, and r²SCAN+rVV10 relaxed it to zero stress. Plain r²SCAN then relaxed its atoms once more. Each site is a random Zr atom of a cell. The film only relaxes about the defect, and isn't melted or annealed with it, so an impurity that was there during growth may be bonded otherwise. Our plane-wave PAW DFT code relaxed each charge at fixed volume and spin, first in r²SCAN (500 eV) from distorted starts and from the neighbouring charges' structures, and then in HSE06 (450 eV) from the best of those, at Γ. Spin–orbit coupling and zero-point motion are left out. Charged cells have Kumagai and Oba's correction, and vertical levels that of Gake et al., both in our own code, with the film's dielectric constants from perturbation theory in r²SCAN, at Γ in one to three of its cells.", "known_error": "In our tests, mostly on vacancies, H and main-group guests in oxides and nitrides, a site's thermodynamic level in HSE06 moved by 0.05 eV in VASP at the same structures (root mean square), by 0.2 in a cell four times as large, and by 0.2 with 60% more starts, which moved a mean of six sites by 0.1. Most hardly moved, and a few by 1 eV or more. Those starts moved HSE06's vertical levels by 0.4 eV, and formation energies in both HSE06 and r²SCAN by 0.2, apart from two sites in Si₃N₄. Where we compared them, HSE06's gaps of such cells lay from about 1.5 eV under measured ones (SiO₂ and AlN) to about 1 over (Nb₂O₅), so whether a level near an edge is in a real film's gap isn't settled.", "check_against_measurements": "In HSE06, eleven vertical levels in amorphous oxides were 0.9 eV from measured absorption, photoemission and detrapping energies (root mean square), which misses our bar of 0.6, though an absorption also has the attraction that these leave out. The error in a change was 1.2 eV, against 2.1 for predicting none. HSE06's thermodynamic levels in two silicate glasses failed against redox potentials in melts: under 80% of pairs were in order, and changes were worse than predicting none. A melt compensates each charge and these cells don't, and the errors follow the defect's charge, by about 1 eV for each unit.", "definitions": "A level is the Fermi level at which two relaxed charges are equal in energy, whatever barrier lies between them. A vertical level keeps the atoms of its first charge, and has no attraction between electron and hole. Each method's edges are its own highest filled and lowest empty levels of the same cell with nothing added. They can be tail states, and they and the film's own traps can lie on the miscoordinated atoms that a fast quench leaves. U is the level at which a charge gains an electron less that at which it loses one. It is given only at sites where every carrier is on or beside the defect, and the spin on the Mo changes in both steps with no bond between anions made or broken, so its mean needn't be the difference of the mean levels. A carrier counts as spread if under about half of it lies in a sphere of 15 atoms' volume. So small a cell can't hold a shallow, hydrogen-like state. A state with no unpaired electron is spin-restricted. Each method has its own state of each charge, which is the lowest that it found, except that one with a spread carrier has to be 0.7 eV lower to count, and one with a carrier trapped elsewhere 0.5 eV. Charges that weren't tried can be lower, as the film itself can trap further carriers. A bond is any contact within 0.45 Å of the covalent radii's sum that no third atom bridges at over 80°. Formation energies have the Fermi level at the method's own valence edge, and exchange atoms with bcc Mo and ω-Zr. They leave out what the glass itself gained, where undoing the defect shows a gain. If the Mo held all the change, its formal valence would be the charge plus 4. An atom's spin or share is that in its Voronoi cell.", "charges_tried": ["+2", "+1", "0", "−1"], "site": "3 of 6", "place_angstrom": [8.96, -0.27, 1.03], "bonds_of_the_Zr_that_was_there_in_r2scan": "O at 2.02, O at 2.04, O at 2.09, O at 2.10, O at 2.16, O at 2.19 Å", "the_host_cells_atoms_by_number_of_bonds_in_r2scan": {"O": {"2": 2, "3": 44, "4": 26}, "Zr": {"5": 1, "6": 14, "7": 17, "8": 4}}, "structure_before_relaxing_made_from_the_r2scan_host": {"lattice_angstrom": [[10.934, -0.122, 0.162], [-0.114, 11.28, 0.072], [0.161, 0.07, 10.862]], "positions_angstrom": {"O1": [3.13, 9.31, 3.2], "O2": [2.6, 5.38, 9.8], "O3": [5.47, 4.79, 5.38], "O4": [10.8, 6.61, 10.31], "O5": [4.55, 7.03, 3.26], "O6": [2.62, 10.76, 8.12], "O7": [4.6, 0.75, 9.43], "O8": [3.43, 4.46, 2.07], "O9": [6.38, 7.21, 7.99], "O10": [10.29, 1.44, 11.53], "O11": [7.09, 6.42, 3.68], "O12": [6.81, 1.28, 4.74], "O13": [9.45, -0.11, 6.65], "O14": [0.7, 9.49, 3.93], "O15": [7.52, 9.7, 7.96], "O16": [8.4, 7.69, 9.93], "O17": [2.09, 2.19, 8.44], "O18": [2.09, 0.56, 2.9], "O19": [9.95, 2.79, 7.47], "O20": [8.09, 10.7, 4.19], "O21": [4.83, 9.09, 8.9], "O22": [7.8, 10.85, 10.19], "O23": [1.36, 7.56, 6.01], "O24": [4.35, 2.72, 0.36], "O25": [3.5, 4.63, 7.32], "O26": [9.49, 7.07, 3.08], "O27": [10.01, 9.75, 10.71], "O28": [7.24, 2.45, 10.12], "O29": [2.85, 8.97, 0.73], "O30": [9.56, 6.37, 6.43], "O31": [8.59, 5.69, 1.14], "O32": [11.3, 3.45, 9.98], "O33": [6.01, 9.33, 2.89], "O34": [0.92, 5.54, 1.14], "O35": [10.4, 11.09, 2.65], "O36": [4.42, 11.37, 4.52], "O37": [10.81, 5.21, 4.39], "O38": [1.76, 3.09, 3.58], "O39": [4.76, 0.81, 1.92], "O40": [8.69, 3.93, 5.16], "O41": [4.44, 7.04, 6.27], "O42": [0.84, 10.7, 6.16], "O43": [-0.87, 3.77, 2.12], "O44": [10.79, 1.36, 4.8], "O45": [3.03, 5.32, 4.55], "O46": [4.48, 3.01, 3.83], "O47": [6.97, 3.86, 3.37], "O48": [7.43, 1.69, 7.17], "O49": [7.08, 4.29, 7.31], "O50": [3.61, 6.7, 0.73], "O51": [1.58, 7.08, 3.39], "O52": [0.49, 8.33, 1.2], "O53": [8.52, -2.15, 1.88], "O54": [2.6, 1.38, 5.91], "O55": [9.32, 8.7, 5.12], "O56": [7.27, 0.68, 1.59], "O57": [3.28, 9.25, 5.98], "O58": [-0.09, 0.63, 8.6], "O59": [2.0, -0.06, 10.96], "O60": [5.85, 5.12, 1.22], "O61": [8.75, 4.98, 9.45], "O62": [4.89, 2.57, 6.55], "O63": [2.16, 8.43, 9.18], "O64": [5.61, 5.13, 9.49], "O65": [1.75, 2.48, 11.95], "O66": [5.15, 10.12, 0.27], "O67": [11.18, 5.35, 8.0], "O68": [6.61, 9.12, 5.47], "O69": [5.36, 10.92, 7.0], "O70": [6.27, 7.72, 11.27], "O71": [10.48, 8.63, 8.12], "O72": [1.26, 3.57, 6.27], "Zr73": [6.75, 3.14, 5.47], "Zr74": [9.7, 6.71, 8.46], "Zr75": [10.09, 10.6, 4.74], "Zr76": [8.11, 3.04, 8.47], "Zr77": [9.52, 7.8, 0.93], "Zr78": [0.22, 1.96, 2.57], "Zr79": [1.01, 1.56, 10.16], "Zr80": [1.61, 5.07, 3.0], "Zr81": [6.15, 0.06, 3.25], "Zr82": [0.53, 1.47, 6.7], "Zr83": [10.26, 4.59, 0.39], "Zr84": [1.49, 9.95, 1.99], "Zr85": [1.77, 4.26, 8.33], "Zr86": [3.31, 3.48, 5.48], "Zr87": [4.24, 4.82, 10.97], "Zr88": [5.41, 5.53, 7.36], "Zr89": [6.99, 5.89, -0.26], "Zr90": [7.69, 8.39, 3.82], "Zr91": [8.64, 5.02, 3.35], "Zr92": [4.13, 0.97, 7.46], "Zr93": [3.44, 10.21, 9.93], "Zr94": [5.26, 5.06, 3.3], "Zr95": [5.36, 8.72, 6.94], "Zr96": [4.59, 8.38, 1.72], "Zr97": [3.38, 2.28, 2.22], "Zr98": [1.96, 7.23, 10.82], "Zr99": [10.34, 4.45, 6.24], "Zr100": [7.32, 11.15, 6.26], "Zr101": [2.62, 10.86, 4.73], "Zr102": [10.79, 7.36, 4.73], "Zr103": [9.37, 10.25, 8.75], "Zr104": [3.12, 7.51, 4.69], "Zr105": [1.57, 9.12, 7.35], "Zr106": [6.62, 9.15, 9.83], "Zr107": [5.93, 1.19, 10.98], "Mo108": [8.96, -0.27, 1.03]}}, "gap_in_hse06_ev": 5.15, "gap_in_r2scan_ev": 3.99, "levels": [{"charges": "+2/+1", "above_valence_edge_in_hse06_ev": 2.37, "below_conduction_edge_in_hse06_ev": 2.78, "above_valence_edge_in_r2scan_ev": 1.79}, {"charges": "+1/0", "above_valence_edge_in_hse06_ev": 3.12, "below_conduction_edge_in_hse06_ev": 2.03, "above_valence_edge_in_r2scan_ev": 2.48}, {"charges": "0/−1", "above_valence_edge_in_hse06_ev": 3.82, "below_conduction_edge_in_hse06_ev": 1.32, "above_valence_edge_in_r2scan_ev": 3.1}], "vertical_levels": [{"from_charge": "+2", "to_charge": "+1", "above_valence_edge_in_hse06_ev": 3.43, "below_conduction_edge_in_hse06_ev": 1.72}, {"from_charge": "+1", "to_charge": "+2", "above_valence_edge_in_hse06_ev": 1.29, "below_conduction_edge_in_hse06_ev": 3.85}, {"from_charge": "+1", "to_charge": "0", "above_valence_edge_in_hse06_ev": 4.24, "below_conduction_edge_in_hse06_ev": 0.9}, {"from_charge": "0", "to_charge": "+1", "above_valence_edge_in_hse06_ev": 2.06, "below_conduction_edge_in_hse06_ev": 3.08}, {"from_charge": "0", "to_charge": "−1", "above_valence_edge_in_hse06_ev": 4.97, "below_conduction_edge_in_hse06_ev": 0.18}, {"from_charge": "−1", "to_charge": "0", "above_valence_edge_in_hse06_ev": 2.66, "below_conduction_edge_in_hse06_ev": 2.48}], "u_by_charge_in_hse06_ev": {"+1": 0.75, "0": 0.71}, "states_in_hse06": [{"charge": "+2", "unpaired_electrons": 0, "lowest_of_the_charges_tried_at_fermi_levels": "below 2.37 eV", "formation_energy_in_r2scan_ev": 1.02, "correction_included_in_hse06_ev": 0.27, "bonds_of_the_added_Mo": "O at 1.78, O at 1.81, O at 1.87, O at 1.96, O at 2.04, O at 2.04 Å", "unpaired_electrons_tried_in_either_method": [0], "starts": {"HSE06": 1, "r²SCAN": 7}, "largest_force_ev_per_angstrom": 0.024, "relaxed_positions_of_atoms_that_moved_over_0.15_angstrom": {"O10": [10.08, 1.18, 11.24], "O22": [7.92, 10.76, 10.24], "O35": [10.2, 11.24, 2.6], "O39": [4.97, 1.01, 1.94], "O53": [8.65, -2.0, 1.9], "O56": [7.48, 0.47, 1.48], "O65": [1.6, 2.37, 11.96]}}, {"charge": "+1", "unpaired_electrons": 1, "carriers": "on or beside the defect", "lowest_of_the_charges_tried_at_fermi_levels": "above 2.37 eV and below 3.12 eV", "formation_energy_in_r2scan_ev": 2.81, "correction_included_in_hse06_ev": 0.06, "bonds_of_the_added_Mo": "O at 1.81, O at 1.92, O at 1.93, O at 2.02, O at 2.02, O at 2.14 Å", "atoms_with_most_spin": [{"atom": "Mo108", "spin": 0.79}], "unpaired_electrons_tried_in_either_method": [1], "starts": {"HSE06": 1, "r²SCAN": 7}, "largest_force_ev_per_angstrom": 0.026, "relaxed_positions_of_atoms_that_moved_over_0.15_angstrom": {"O10": [10.23, 1.28, 11.4], "O27": [10.02, 9.85, 10.82], "O35": [10.25, 11.15, 2.63], "O39": [4.96, 0.99, 1.94], "O56": [7.46, 0.52, 1.51]}}, {"charge": "0", "unpaired_electrons": 2, "carriers": "on or beside the defect", "lowest_of_the_charges_tried_at_fermi_levels": "above 3.12 eV and below 3.82 eV", "formation_energy_in_r2scan_ev": 5.3, "bonds_of_the_added_Mo": "O at 1.94, O at 1.94, O at 1.99, O at 2.11, O at 2.12, O at 2.14 Å", "atoms_with_most_spin": [{"atom": "Mo108", "spin": 1.57}], "unpaired_electrons_tried_in_either_method": [0, 2], "starts": {"HSE06": 1, "r²SCAN": 8}, "largest_force_ev_per_angstrom": 0.012, "relaxed_positions_of_atoms_that_moved_over_0.15_angstrom": {"O10": [10.24, 1.35, 11.4], "O39": [4.88, 0.94, 1.94], "O56": [7.34, 0.53, 1.56]}}, {"charge": "−1", "unpaired_electrons": 3, "carriers": "on or beside the defect", "lowest_of_the_charges_tried_at_fermi_levels": "above 3.82 eV", "formation_energy_in_r2scan_ev": 8.39, "correction_included_in_hse06_ev": 0.1, "bonds_of_the_added_Mo": "O at 2.09, O at 2.10, O at 2.10, O at 2.11, O at 2.12, O at 2.18 Å", "atoms_with_most_spin": [{"atom": "Mo108", "spin": 2.35}], "unpaired_electrons_tried_in_either_method": [1, 3], "starts": {"HSE06": 1, "r²SCAN": 9}, "largest_force_ev_per_angstrom": 0.016}]}